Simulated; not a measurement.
{"formula": "MnRhTiSe4", "space_group": "Cm", "property": "lattice thermal conductivity", "of": {"temperature_K": 600}, "method": {"name": "the phonons' Boltzmann equation with three-phonon, four-phonon and isotope scattering but none by electrons or spins, and wave-like tunnelling between branches, on forces from r²SCAN", "program": "The DFT code, phono3py 4.13 and FourPhonon 1.3, with our own scripts for the force constants", "known_error": "In our test on six metals, against the lattice's part in published calculations that have the electrons' scattering, three came within 15% and three were about 2 to 4 times too high, and four carbides and nitrides that we checked for their high values were 4 to 9 times too high."}, "notes": ["The crystal is taken as perfectly ordered, and any mixing of its elements on one kind of site, as in a solid solution, would usually lower the conductivity, and greatly if their masses differ widely.", "The conductivity is a mean over directions, for the perfect lattice as it is at 0 K, whether or not that survives to this temperature.", "The force constants were fitted to the forces in 206 randomly displaced supercells, without the long-range forces of Born charges, which need a gap.", "The forces are those of the ferrimagnetic state that was calculated, at 0 K. Heat that the spins carry is left out, and so is their scattering of phonons. That scattering would lower the lattice's part, above all where the spins are disordered.", "In r²SCAN the crystal has no gap, or one of under 0.1 eV. Heat that electrons carry, which is most of a good metal's, is left out, and so is their scattering of phonons. In our test, InAs, InSb and black phosphorus, whose calculated gaps are under 0.1 eV, came within 13% of their measured conductivities. Cu, TiC and θ-TaN came within 15% of the lattice's part in published calculations that have that scattering, but W was 4 times as high. Al was about 2 to 3.5 times as high as published even without it. TiN, HfN, TaC and NbC, which were checked for their high values, were 4 to 9 times as high as published lattice parts.", "The strongest bonds set the cubic forces' share, which says little of a loosely held atom.", "The carriers' medians are weighted by the heat that each mode carries, and that of the free path needn't be the product of the other two. These medians follow whichever modes still carry the heat, so more scattering can raise them.", "Branches are counted from the lowest at each wavevector.", "The phonons' mesh has 1,530 wavevectors, and a listed mode's share of the heat is that of all its equivalent wavevectors together. The modes nearest Γ also stand for the longer waves that the mesh misses, so their shares, and those of the lowest frequencies, depend on the mesh.", "Tunnelling between branches is in the conductivity, and is left out of the shares of the heat and of the medians.", "An element's sites are numbered in the order in which the structure lists them.", "The heat capacity and the diffusivity too are the vibrations' alone.", "The supercells' electrons are smeared by 0.2 eV, which weakens any anomaly that comes from the Fermi surface.", "Wavevectors q are in the reciprocal axes of the conventional cell.", "The remaining notes are on the crystal's structure and ground state.", "Without a U, r²SCAN can turn an insulating sulfide or selenide with moments into a metal, as r²SCAN did GaV₄S₈ in our tests, though most such metals had no gap in HSE06 either.", "r²SCAN can give a metal moments that are too large, or that the real one lacks, and can choose the wrong order."], "caution": "Some of these results are doubtful; see the notes after them.", "values": {"conductivity_W_per_m_K": 0.87, "conductivity_by_axis_W_per_m_K": {"a": 0.69, "b": 1.1, "c": 0.75}, "isotopically_pure_conductivity_W_per_m_K": 0.87, "conductivity_in_100_nm_grains_W_per_m_K": 0.79, "conductivity_by_axis_within_one_100_nm_grain_W_per_m_K": {"a": 0.62, "b": 1.1, "c": 0.68}, "frequency_below_which_heat_is_carried_in_100_nm_grains_cm-1": {"50%": 53, "90%": 118}, "percent_of_heat_by_the_lowest_three_branches_in_100_nm_grains": 77, "lattice_thermal_diffusivity_mm2_per_s": 0.42, "isochoric_heat_capacity_MJ_per_m3_K": 2.06, "heat_carriers": {"median_free_path_nm": 5.2, "median_speed_km_per_s": 2.1, "median_lifetime_ps": 2.2, "percent_of_heat_capacity_that_carries_half_the_heat": 1.1}, "frequency_below_which_heat_is_carried_cm-1": {"50%": 48, "90%": 112}, "percent_of_heat_by_frequency_cm-1": {"0 to 20": 11, "20 to 40": 29, "40 to 60": 25, "60 to 80": 12, "80 to 100": 10, "100 to 120": 5, "120 to 140": 3, "140 to 160": 2, "over 160": 4}, "percent_of_heat_by_branch": {"1": 20, "2": 28, "3": 31, "4": 4, "5": 4, "6": 3, "7 to 21": 10}, "modes_that_carry_the_most_heat": [{"branch": 3, "at": "q = (1/5, 0, 0)", "equivalent_wavevectors": 2, "frequency_cm-1": 22, "speed_km_per_s": 3.9, "lifetime_ps": 21, "percent_of_heat": 3.4}, {"branch": 3, "at": "q = (0, 1/17, 0)", "equivalent_wavevectors": 2, "frequency_cm-1": 25, "speed_km_per_s": 4.5, "lifetime_ps": 11, "percent_of_heat": 2.4}, {"branch": 3, "at": "q = (0, 0, 1/9)", "equivalent_wavevectors": 2, "frequency_cm-1": 29, "speed_km_per_s": 4.2, "lifetime_ps": 9.6, "percent_of_heat": 2.1}, {"branch": 3, "at": "q = (0, 1/17, 1/9)", "equivalent_wavevectors": 4, "frequency_cm-1": 37, "speed_km_per_s": 4.1, "lifetime_ps": 5.7, "percent_of_heat": 1.9}, {"branch": 3, "at": "q = (1/5, 1/17, −1/9)", "equivalent_wavevectors": 4, "frequency_cm-1": 36, "speed_km_per_s": 4.1, "lifetime_ps": 5.0, "percent_of_heat": 1.6}, {"branch": 2, "at": "q = (1/5, 1/17, 0)", "equivalent_wavevectors": 4, "frequency_cm-1": 19, "speed_km_per_s": 2.5, "lifetime_ps": 14, "percent_of_heat": 1.6}, {"branch": 2, "at": "q = (0, 1/17, 0)", "equivalent_wavevectors": 2, "frequency_cm-1": 14, "speed_km_per_s": 2.5, "lifetime_ps": 19, "percent_of_heat": 1.3}, {"branch": 3, "at": "q = (1/5, 1/17, 0)", "equivalent_wavevectors": 4, "frequency_cm-1": 31, "speed_km_per_s": 4.0, "lifetime_ps": 4.4, "percent_of_heat": 1.3}], "heat_capacity_weighted_anharmonic_linewidth_percent_of_frequency": 7.2, "cubic_forces_at_classical_thermal_displacements_percent_of_harmonic": 30, "four_phonon_percent_of_heat_carrying_phonons_scattering": 8, "tunnelling_percent_of_conductivity": 27}, "structure": {"cell": {"a": 13.627, "b": 3.622, "c": 6.224, "beta": 115.57}, "sites": [["Mn", "2a", 0, 0, 0], ["Rh", "2a", 0.2539, 0, 0.2916], ["Ti", "2a", 0.7456, 0, 0.6854], ["Se", "2a", 0.1146, 0, 0.4598], ["Se", "2a", 0.3567, 0, 0.0163], ["Se", "2a", 0.6402, 0, 0.985], ["Se", "2a", 0.8812, 0, 0.5307]], "relaxed_in": "r²SCAN", "starting_structure": "a calculated one from the Open Quantum Materials Database"}, "ground_state": {"method": "r²SCAN", "program": "dft", "energy_above_hull_meV_per_atom": 39, "magnetic_order": "ferrimagnetic"}, "notes_on_the_results": {"notes": ["The conductivity would be 7% higher without four-phonon scattering, and unchanged in the relaxation-time approximation.", "Our own correction for the longest sound waves, which phono3py's mesh samples poorly, gives 8% of the conductivity.", "The grains' walls are taken to scatter every phonon. The conductivity in grains includes 0.23 W/(m K) of tunnelling, which was calculated again with the walls' scattering added to the modes' widths. The values by axis within one grain include tunnelling.", "Tunnelling isn't calculated again for the mean values without four-phonon scattering and with one isotope of each element, but is held at 0.23 W/(m K).", "By the fitted force constants, the lowest optical mode at Γ is 86 cm⁻¹, moving the atoms mostly along b, with 57% of its kinetic energy on Se (26% on Se1 and 25% on Se4), 25% on Rh and 16% on Ti; and the lowest mode of the waves that double the cell, at the zone-boundary point q = (1, 0, 0), is 38 cm⁻¹, moving the atoms mostly along b, with 60% of its kinetic energy on Se (23% on Se4 and 17% on Se1) and 30% on Rh. Under 40 cm⁻¹ the fit can be off by tens of cm⁻¹, and can hide a weak instability. A mode can be low because its atoms are heavy, so these shares needn't show which atom is held most loosely.", "At 600 K its phonons are strongly damped. Heat then also shifts their frequencies, which is left out, and can change the value by a third or more.", "A separate calculation of its harmonic spectrum, by frozen waves, found no imaginary mode at its own wavevectors."]}, "run_times": {"this_property": ["Drawing of randomly displaced supercells: 1 s on 4 vCPUs (Intel Xeon).", "r²SCAN single point, 210 runs (spin-polarised): from 22 s (21 atoms, 36 k-points) to 2.2 min (35 atoms, 60 k-points) on 16 vCPUs (AMD EPYC), summing to 3.0 h.", "phono3py and FourPhonon, phonon Boltzmann transport with three-phonon scattering and randomly sampled four-phonon processes, after a fit of force constants to given forces (7 atoms, 1,530 three-phonon q-points): 5.4 min on 16 vCPUs (AMD EPYC).", "Together these used 50 vCPU-hours."]}}